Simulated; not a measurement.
{"formula": "YZn6Ga2", "space_group": "P4/mmm", "property": "optical response and colour of a metal", "method": {"name": "r²SCAN", "program": "dft", "known_error": "In our tests on 21 metals, its reflectance near 633 nm missed the measured one by 4 percentage points in the median, but by 19 to 28 in copper, TiN and AuAl₂, and in an earlier test by 38 in VN."}, "notes": ["The spectrum is that of independent particles, without local fields or spin–orbit coupling. The free electrons' damping isn't calculated, but taken as 0.1 eV. The transitions between bands are smeared by 0.1 eV, and their lifetimes, which would smooth peaks and dips, are left out.", "A reflectance is a flat surface's at normal incidence, and the colour is that of its mirror reflection in daylight. They and ε are means over polarisations. The film is free-standing and has that mean ε, and the sunlight is AM1.5G. The sphere is far smaller than the wavelength, and a value for a range is a mean over photon energy. The dip is the lowest clear local minimum from 390 to 750 nm, and its place is only rough.", "The lowest plasmon is taken as the first energy at which ε₁ rises through zero with an ε₂ under 2, or under 5 if that zero is sharp. The strongest peak of energy loss can lie far higher. Over 8 eV ε₁ often grazes zero, so the plasmon can be many eV wide, and another zero could have counted. Its energy hasn't been tested against measurement."], "values": {"unscreened_plasma_energy_of_free_electrons_eV": 5.85, "least_unscreened_plasma_energy_over_polarisations_eV": 5.79, "polarisation_of_plasmon_and_onset": "none, as they are those of the mean ε", "lowest_plasmon_eV": 13.57, "interband_onset_eV": null, "reflectance_percent": {"450 nm": 62, "550 nm": 63, "633 nm": 69, "650 nm": 69}, "permittivity_at_633_nm": {"ε1": -14, "ε2": 27}, "dip_in_reflectance": {"wavelength_nm": 500, "reflectance_percent": 59}, "interband_ε2": {"0.5 eV": 57, "0.75 eV": 44, "1 eV": 48, "1.25 eV": 45, "1.5 eV": 51, "2 eV": 26, "3 eV": 23, "5 eV": 4.3}, "plasmonic_quality_−ε1/ε2_at_633_nm": 0.51, "colour_CIELAB": {"L*": 84, "a*": 4, "b*": 2, "C*": 5}, "sunlight_absorbed_by_an_opaque_piece_percent": 32, "daylight_through_a_10_nm_film_percent": 18, "width_of_hyperbolic_range_eV": 0.0, "absorption_of_a_small_sphere_in_water_um2_per_um3": {"400 to 700 nm": 11, "700 to 1350 nm": 3.0}, "mean_interband_ε2_from_800_to_2500_nm": 47}, "structure": {"cell": {"a": 4.023, "c": 9.059}, "sites": [["Y", "1a", 0, 0, 0], ["Zn", "1b", 0, 0, 0.5], ["Zn", "1d", 0.5, 0.5, 0.5], ["Zn", "4i", 0, 0.5, 0.3019], ["Ga", "2h", 0.5, 0.5, 0.1349]], "relaxed_in": "r²SCAN", "starting_structure": "a calculated one from the Alexandria database"}, "ground_state": {"method": "r²SCAN", "program": "dft", "energy_above_hull_meV_per_atom": 48, "magnetic_order": "none"}, "notes_on_the_results": {"notes": ["The free electrons' plasma energy is 5.85 eV (5.8 across c and 6.0 along c). With the transitions between bands, the lowest plasmon lies at 13.57 eV, where the mean ε₁ rises through zero and ε₂, with the free electrons' part, is 0.53.", "The mean ε₂ of the transitions between bands is already over 1 at 0.3 eV, the lowest energy that is looked at, so no onset is given. A clear window, in which it stays under 1 just above the plasmon, is looked for only where the plasmon lies under 5 eV.", "At 633 nm, depending on the polarisation, it reflects 67% across c and 72% along c, a contrast of 6 points by the unrounded values.", "The absorption of a small sphere of it in water has no strong, clear peak between 0.5 and 5 eV, but rises to 61 μm² per μm³ by 5 eV. The sphere's plasmon needs ε₁ near −3.5 and a small ε₂.", "From 1.23 eV to 1.47 eV, ε₁ is negative for one polarisation and positive for another, and that is the widest of several such stretches. But to count as hyperbolic it has to be larger in size than ε₂ in both, and no such range is 0.05 eV wide. Within that stretch it comes nearest at 1.36 eV, where ε is 6.2 + 42i across c and −20 + 58i along c."]}, "run_times": {"this_property": ["r²SCAN single point with independent-particle optics (9 atoms, 384 k-points, 192-point k-mesh for the optics, 106 bands, k·p interpolation between the k-points): 76 s on 4 vCPUs (AMD EPYC)."]}}